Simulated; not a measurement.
{"property": "how strain changes a hop's barrier", "host": "wurtzite BeO", "formula": "BeO", "defect": "an interstitial Pt", "symbol": "Pt_i", "method": "Plane-wave PAW DFT, in a supercell of 224 sites with one k-point away from Γ, Gaussian smearing of 0.01 eV and no symmetry, at 0 K and without vibrations, dispersion or spin–orbit coupling. The starts are the lowest form and the highest saddle of the lowest path for long-range travel that a search with elastic bands had found in r²SCAN, without strain and with an older build. r²SCAN relaxed the atoms to 0.005 eV/Å without strain, and to 0.01 at each strain of the series. The saddle, to twice those forces, came from a minimum-mode search that tested its curvature and order once but not its ends, and was mostly followed by relaxations across that mode and our own Newton steps along it. HSE06 and PBEsol each moved the atoms again, without strain. Each method has its own lattice and elastic constants, and its cutoff's middle is 570 eV in r²SCAN, 510 eV in HSE06 and 510 eV in PBEsol. Each relaxed cell was searched for lower electronic states. A strained one starts from the unstrained structure and magnetic order, so another form may come lower under strain. Dipoles come from the stress less the perfect supercell's, averaged over the defect's own symmetry.", "known_error": "This kind missed its check against measurements. The main methods missed five measured migration volumes, all small, by 93% of their mean size on average. Only one was in a host with a gap, germanium, where r²SCAN has the right sign but over twice the size. No saddle's anisotropy was checked. A migration volume can depend on the supercell's size, mostly in oxides and Ge. In r²SCAN a larger supercell changed 13 of 77 migration volumes by over 10% and 0.5 Å³, with a median of 19% among those. Ten of them were among the 32 in oxides, and two among the five in Ge.", "definitions": "Strain and stress are positive in tension. The conventional cell's a lies along x and its b in the plane of x and y, and tensors are listed as xx, yy, zz, yz, xz and xy. The elastic dipole is minus the formation energy's slope in the strain, with the atoms' chemical potentials fixed. The relaxation volume is that energy's slope in the pressure, where 1 Å³ is 6.24 meV/GPa. It's the crystal's change of volume at a fixed number of sites. An atom's listed neighbours are only its nearest, and may leave out bonds that are over about a tenth longer. The barrier is the saddle's energy over the lowest form's, which needn't lie beside it, and leaves out the defect's formation. The migration dipole is the saddle's less the mean over the lowest form's orientations, and a positive migration volume means that pressure raises the barrier. Under biaxial strain the crystal is a film on the named plane with a free face, and under uniaxial stress a bar along the named direction with free sides, both by linear elasticity. Slopes are for the printed orientation under each equivalent plane or direction. The series takes at each sign the one that lowers the energy most, as if the defect could turn, and does so for the form and the saddle separately, so it gives the easiest copy of this hop, which needn't be enough for long-range travel. The barrier's slopes hold only while a strain splits the lowest form's orientations by less than kT.", "notes": ["Another saddle on the path lay within 0.15 eV of this one, and could become the highest under strain.", "This charge needn't be the stable one at a given Fermi level.", "Without strain, one such path runs only within one plane, or any equivalent one, and the search found none as low that spreads further.", "At a biaxial strain of -2% in r²SCAN, the lowest form may have changed its form, as an atom moved 0.39 Å and its energy is 66 meV lower than the stresses account for.", "At a biaxial strain of -2% in r²SCAN, the saddle may have changed its form, as an atom moved 0.44 Å and its energy is 17 meV lower than the stresses account for."], "host_crystal": {"space_group": "P6_3mc", "a_b_c_Å": {"r²SCAN": [2.691, 2.691, 4.371], "HSE06": [2.684, 2.684, 4.357], "PBEsol": [2.692, 2.692, 4.371]}, "volume_per_atom_Å3": {"r²SCAN": 6.85, "HSE06": 6.8, "PBEsol": 6.86}, "bulk_modulus_GPa": {"r²SCAN": 225, "HSE06": 228, "PBEsol": 217}, "elastic_constants_in_r²SCAN_GPa": {"C11": 462, "C12": 125, "C13": 87, "C33": 501, "C44": 149, "C66": 168}, "band_gap_eV": {"r²SCAN": 8.56, "HSE06": 9.65, "PBEsol": 7.52}, "gap_under_pressure_meV_per_GPa": {"r²SCAN": 49.3, "HSE06": 50.0, "PBEsol": 48.1}}, "lowest_form": {"charge": 0, "net_spin_μB": 0, "structure_in_r²SCAN": {"point_group_within_0.1_Å": "m", "in_words": "One Pt lies between the sites, with 2 O at 1.90 to 1.99 Å, 2 Be at 2.01 to 2.12 Å and 2 Be at 2.44 to 2.45 Å. One Be lies between the sites, with 3 O at 1.58 to 1.68 Å, 1 Pt at 2.01 Å and 2 Be at 2.08 Å. One O lies between the sites, with 2 Be at 1.53 Å, 1 Be at 1.80 Å and 1 Pt at 1.90 Å. A site of Be, which in the perfect crystal has 4 neighbours at a mean 1.65 Å, is empty, with 3 O at 1.93 to 2.05 Å from its middle. A site of O, which in the perfect crystal has 4 neighbours at a mean 1.65 Å, is empty, with 2 Be at 1.85 to 1.86 Å and 1 Be at 2.10 Å from its middle. The host's other largest moves are Be by 0.46 Å, O by 0.41 Å, O by 0.33 Å and O by 0.33 Å.", "nearest_atoms_Å": ["Be 0.36 -0.21 -1.72", "Pt -0.56 0.32 -0.01", "O 0.34 -0.19 1.58", "Be 0.01 -1.69 1.56", "Be 1.47 0.84 1.56", "O 1.53 0.84 -1.50", "O 0.04 -1.74 -1.50", "O -0.04 0.02 -3.34", "Be -0.02 0.01 3.33", "O -1.74 1.01 -1.45", "Be 1.46 0.92 -3.09", "Be -0.06 -1.72 -3.09", "Be -1.80 1.04 1.54", "Be -1.48 2.46 -0.76", "Be -2.87 0.05 -0.76"]}, "Bader_charges_and_volumes_in_r²SCAN": "Pt -0.39 e and 17.6 Å³; Be +1.72 e and 1.4 Å³; O -1.52 e and 9.9 Å³; the perfect host's Be +1.76 e and 1.4 Å³; the perfect host's O -1.76 e and 12.3 Å³", "elastic_dipole_eV": {"r²SCAN": [42.4, 35.1, 30.9, 2.0, -3.4, -6.4], "HSE06": [42.4, 35.1, 31.2, 1.9, -3.3, -6.3], "PBEsol": [39.7, 33.0, 29.6, 2.0, -3.4, -5.8]}, "relaxation_volume_Å3": {"r²SCAN": 25.8, "HSE06": 25.5, "PBEsol": 25.1}}, "saddle": {"charge": 0, "net_spin_μB": 0, "structure_in_r²SCAN": {"point_group_within_0.1_Å": "1", "in_words": "One Pt lies between the sites, with 1 O at 1.93 Å, 1 Be at 1.97 Å, 2 O at 2.17 Å and 4 Be at 2.20 to 2.43 Å. One Be lies between the sites, with 3 O at 1.54 to 1.69 Å, 1 Pt at 1.97 Å and 2 Be at 2.01 to 2.11 Å. One O lies between the sites, with 3 Be at 1.53 to 1.78 Å and 1 Pt at 1.93 Å. A site of Be, which in the perfect crystal has 4 neighbours at a mean 1.65 Å, is empty, with 3 O at 1.95 to 2.02 Å from its middle. A site of O, which in the perfect crystal has 4 neighbours at a mean 1.65 Å, is empty, with 3 Be at 1.80 to 1.84 Å from its middle. The host's other largest moves are O by 0.38 Å, O by 0.37 Å, O by 0.35 Å and Be by 0.33 Å.", "nearest_atoms_Å": ["Be -0.48 0.13 -1.80", "Pt 0.48 0.22 -0.08", "O -0.05 -0.28 1.71", "O -1.58 -0.91 -1.51", "Be -1.44 -0.92 1.60", "O -0.03 -0.03 -3.36", "Be 1.45 -0.94 1.62", "O -0.05 1.74 -1.53", "Be 0.02 -0.07 3.47", "Be 0.02 1.66 1.52", "Be -1.54 -0.96 -3.11", "O 1.67 -0.98 -1.44", "Be 0.03 1.70 -3.12", "Be 1.42 2.34 -0.72", "Be 2.80 -0.06 -0.73"]}, "Bader_charges_and_volumes_in_r²SCAN": "Pt -0.44 e and 17.3 Å³; Be +1.72 e and 1.4 Å³; O -1.53 e and 10.0 Å³", "elastic_dipole_eV": {"r²SCAN": [37.2, 33.6, 35.4, -1.4, 3.8, 0.7], "HSE06": [36.7, 33.5, 35.6, -1.1, 4.0, 0.5], "PBEsol": [34.8, 31.9, 33.7, -1.0, 3.7, 0.8]}, "relaxation_volume_Å3": {"r²SCAN": 25.2, "HSE06": 24.8, "PBEsol": 24.7}}, "hop": {"largest_moves_between_its_ends": "Pt by (0.5, -0.9, 0.0) Å and Be by (-0.4, 0.8, 0.0) Å", "barrier_eV": {"r²SCAN": 1.16, "HSE06": 1.13, "PBEsol": 1.07}, "migration_dipole_eV": {"r²SCAN": [-1.6, -5.2, 4.5, -1.4, 3.8, 0.7], "HSE06": [-2.0, -5.3, 4.4, -1.1, 4.0, 0.5], "PBEsol": [-1.6, -4.4, 4.1, -1.0, 3.7, 0.8]}, "migration_volume_Å3": {"r²SCAN": -0.5, "HSE06": -0.7, "PBEsol": -0.5}, "slopes_of_the_barrier": {"meV_per_%_of_biaxial_strain": {"(0 0 1)": {"r²SCAN": 83, "HSE06": 89, "PBEsol": 76}}, "meV_per_%_of_strain_under_uniaxial_stress": {"[1 0 0]": {"r²SCAN": 9, "HSE06": 13, "PBEsol": 10}, "[1 1 0]": {"r²SCAN": 35, "HSE06": 38, "PBEsol": 28}, "[0 1 0]": {"r²SCAN": 50, "HSE06": 49, "PBEsol": 46}}}, "classical_rates_with_an_assumed_prefactor_of_1e13_per_s": {"at_400_°C": {"log10_of_hops_per_s": {"r²SCAN": 4.3, "HSE06": 4.5, "PBEsol": 5.0}, "factor_at_1_GPa_of_pressure": {"r²SCAN": 1.1, "HSE06": 1.1, "PBEsol": 1.1}, "range_of_the_methods_in_decades": 0.7}}}, "agreement_of_the_methods": "Each of the defect's volumes and slopes has 3 methods. Of the 7 that aren't close to zero, they agree on every sign, and their range is a median 15% of the largest size.", "series_in_r²SCAN": {"hydrostatic_pressure": {"volume_change_%": [-1.5, 0.0, 1.5], "pressure_GPa": [3.47, 0.0, -3.27], "lowest_form": {"change_in_formation_energy_meV": [550, 0, -535], "mean_distance_from_Pt_to_its_2_nearest_O_Å": [1.937, 1.942, 1.947]}, "saddle": {"change_in_formation_energy_meV": [539, 0, -523], "mean_distance_from_Pt_to_its_1_nearest_O_Å": [1.924, 1.929, 1.934]}, "barrier_eV": [1.153, 1.164, 1.176]}, "biaxial_strain_on_(0 0 1)": {"strain_%": [-2.0, -1.0, 0.0, 1.0, 2.0], "stress_GPa": [-12.19, -5.82, 0.0, 5.32, 10.16], "volume_change_per_unit_strain": 1.65, "lowest_form": {"change_in_formation_energy_meV": [1187, 664, 0, -669, -1336], "mean_distance_from_Pt_to_its_2_nearest_O_Å": [1.914, 1.933, 1.942, 1.947, 1.952]}, "saddle": {"change_in_formation_energy_meV": [1045, 568, 0, -598, -1215], "mean_distance_from_Pt_to_its_1_nearest_O_Å": [1.895, 1.923, 1.929, 1.931, 1.934]}, "barrier_eV": [1.022, 1.068, 1.164, 1.235, 1.284]}, "uniaxial_stress_along_[1 0 0]_unless_another_is_named": {"strain_%": [-1.0, 0.0, 1.0], "stress_GPa": [-4.33, 0.0, 4.08], "volume_change_per_unit_strain": 0.62, "lowest_form": {"direction": ["[1 1 0]", null, "[1 0 0]"], "change_in_formation_energy_meV": [155, 0, -299], "mean_distance_from_Pt_to_its_2_nearest_O_Å": [1.937, 1.942, 1.943]}, "saddle": {"direction": ["[0 1 0]", null, "[1 0 0]"], "change_in_formation_energy_meV": [197, 0, -250], "mean_distance_from_Pt_to_its_1_nearest_O_Å": [1.926, 1.929, 1.93]}, "barrier_eV": [1.206, 1.164, 1.213]}}, "run_times": ["r²SCAN relaxation and search for lower states of the perfect supercell, in the DFT code (224 atoms): 176 s on 8 vCPUs (AMD EPYC).", "r²SCAN relaxation and search for lower states, in the DFT code, 2 runs (225 atoms): 215 to 234 s each on 8 vCPUs (AMD EPYC 9755).", "r²SCAN relaxations and searches for lower states under strain of the perfect supercell, in the DFT code, 5 runs (224 atoms): 192 to 613 s each on 8 vCPUs (AMD EPYC).", "r²SCAN relaxations and searches for lower states under strain, in the DFT code (225 atoms): 1,786 s on 8 vCPUs (AMD EPYC 9755).", "r²SCAN saddle search and search for lower states, in the DFT code (225 atoms): 712 s on 8 vCPUs (AMD EPYC 9755).", "r²SCAN saddle searches and searches for lower states under strain, in the DFT code (225 atoms): 3,583 s on 8 vCPUs (AMD EPYC 9755).", "HSE06 relaxation and search for lower states of the perfect supercell, in the DFT code (224 atoms): 24 s on one H200.", "HSE06 relaxation and search for lower states, in the DFT code (225 atoms): 24 s on one H100.", "HSE06 saddle search and search for lower states, in the DFT code (225 atoms): 41 s on one H100.", "PBEsol relaxation and search for lower states of the perfect supercell, in the DFT code (224 atoms): 72 s on 8 vCPUs (AMD EPYC).", "PBEsol relaxation and search for lower states, in the DFT code (225 atoms): 95 s on 8 vCPUs (AMD EPYC 9755).", "PBEsol saddle search and search for lower states, in the DFT code (225 atoms): 204 s on 8 vCPUs (AMD EPYC 9755)."]}